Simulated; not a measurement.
{"formula": "TaPt2", "space_group": "Cmcm", "property": "pair of antisites", "of": {"defect": "Pt and Ta on each other's sites", "charge": 0}, "method": {"name": "r²SCAN supercell, relaxed in a fixed cell", "program": "dft", "known_error": "It wasn't checked against measurement; in seven tests a larger cell changed it by up to 0.34 eV, and may change it by more where the two atoms aren't neighbours or leave their sites."}, "notes": ["Two nearby atoms of unlike elements, from among Pt and Ta, were exchanged in a supercell of 48 atoms that repeats every 9.6 Å, and all atoms were relaxed in the fixed cell.", "The values leave out spin–orbit coupling."], "values": {"energy_to_exchange_two_nearby_atoms_eV": 2.99}, "structure": {"cell": {"a": 8.433, "b": 4.809, "c": 4.769}, "sites": [["Ta", "4c", 0, 0.2323, 0.25], ["Pt", "8g", 0.162, 0.7211, 0.25]], "relaxed_in": "r²SCAN", "starting_structure": "a measured one from the Crystallography Open Database"}, "ground_state": {"method": "r²SCAN", "program": "dft", "energy_above_hull_meV_per_atom": 0, "magnetic_order": "none"}, "notes_on_the_results": {"notes": ["The cheapest pair is Pt–Ta (2.85 Å), whose exchange takes 2.99 eV.", "The mean distance to the atoms that were nearest to each site goes from 2.79 to 2.82 Å with Ta on Pt's site (4 Ta and 6 Pt, which end at 2.64 to 3.02 Å) and from 2.78 to 2.82 Å with Pt on Ta's site (1 Ta and 9 Pt, which end at 2.64 to 2.89 Å).", "A learned potential (PET-OMat) gave DFT its first guesses, and found no other low minimum by pushing the atoms around this pair, leaving aside any in which it goes back. Also relaxed: Pt–Ta (2.72 Å), 0.09 eV higher; Pt–Ta (2.76 Å), 0.42 eV higher; Pt–Ta (2.81 Å), 0.96 eV higher."]}, "run_times": {"this_property": ["The learned potential PET-OMat, relaxations of a supercell with an antisite pair (48 atoms, 4 defect positions): 28 s on 16 vCPUs (Intel Xeon).", "r²SCAN relaxation in a fixed cell, 6 runs (48 atoms, 3×3×3 k-mesh): from 52 s (5 steps) to 3.2 min (spin-polarised, 6 steps) on 16 vCPUs (AMD EPYC), summing to 11 min.", "r²SCAN single point, 10 runs (48 atoms): from 74 s to 3.2 min (both of those: 3×3×3 k-mesh, spin-polarised) on 16 vCPUs (AMD EPYC), summing to 20 min.", "r²SCAN single point, 2 runs (6 atoms): 5 s (216 k-points) and 16 s (1,536 k-points) on 4 vCPUs (AMD EPYC).", "Together these used 8.3 vCPU-hours.", "Its runs, timed or not, include those on the perfect crystal."]}}